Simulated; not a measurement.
{"formula": "YNi3AuB", "space_group": "P6/mmm", "property": "relaxed structure and formation energy", "method": {"name": "r²SCAN", "program": "dft", "known_error": "On alloys and other crystals with few anions or none in our tests, it missed measured formation enthalpies by 0.05 eV per atom and volumes by 1.5% on average. Its competing phases and elements may have used any of our builds. Put on one zero, their energies agreed within 0.13 meV per atom in nine of ten, but about one magnetic run in fifty ended in another state."}, "notes": ["A learned potential took the relaxation's first steps, and DFT finished it. No distortion of lower symmetry was looked for, except any that an order of spins or orbitals brings, so the crystal may be unstable against one.", "The values with spin–orbit coupling rest on a further run, with no atom moved. All the others leave it out.", "The hull is built from a list of measured and predicted phases of these elements, in the same method. Most of those were relaxed by a learned potential and then loosely by DFT, which in a few left the potential's cell as it was.", "In our tests the cohesive energies of 22 transition metals missed by 0.4 eV per atom on average, and a compound carries its elements' errors in proportion.", "The states at the Fermi level are averaged over about 0.1 eV.", "A label such as Y1 counts that element's sites, in the structure's order.", "Our list of phases has no other structure of this formula, so none was compared."], "values": {"formation_energy_eV_per_atom": -0.545, "energy_above_hull_meV_per_atom": 0, "cohesive_energy_eV_per_atom": 5.16, "band_gap_eV": 0.0, "states_at_fermi_level_per_eV_per_atom": 0.45, "unenhanced_sommerfeld_coefficient_mJ_per_K2_per_mol_of_atoms": 1.07, "density_g_per_cm3": 9.71, "volume_Å3_per_atom": 13.48, "magnetic_order": "none", "formation_energy_with_spin_orbit_eV_per_atom": -0.554, "band_gap_with_spin_orbit_eV": 0.0, "states_at_fermi_level_with_spin_orbit_per_eV_per_atom": 0.45, "dimensions_of_bonding": 3, "is_polar": false, "nearest_neighbours_Å": {"Ni–B": 2.0, "Ni–Au": 2.66, "Y–Ni": 2.89, "Y–Au": 2.95}, "neighbours": {"Y1": "6 Au at 2.95 Å, 12 Ni at 3.38 Å and 2 Y at 3.57 Å", "Y2": "12 Ni at 2.89 Å, 6 B at 2.95 Å and 2 Y at 3.57 Å", "Ni": "2 B at 2.00 Å (95° apart), 5 Ni (4 at 2.56 and 1 at 2.71 Å), 2 Au at 2.66 Å and 4 Y (2 at 2.89 and 2 at 3.38 Å)", "Au": "6 Ni at 2.66 Å, 3 Y at 2.95 Å and 3 Au at 2.95 Å", "B": "6 Ni at 2.00 Å and 3 Y at 2.95 Å"}, "lowest_mixture_of_other_formulas": [{"formula": "YNi4B", "space_group": "P6/mmm", "share_of_atoms": 0.429, "formation_energy_eV_per_atom": -0.464, "structure_is_from": "the Materials Project"}, {"formula": "YAu2", "space_group": "I4/mmm", "share_of_atoms": 0.25, "formation_energy_eV_per_atom": -0.919, "structure_is_from": "the Materials Project"}, {"formula": "YNi12B6", "space_group": "R-3m", "share_of_atoms": 0.226, "formation_energy_eV_per_atom": -0.398, "structure_is_from": "the Materials Project"}, {"formula": "Ni3B", "space_group": "Pnma", "share_of_atoms": 0.095, "formation_energy_eV_per_atom": -0.241, "structure_is_from": "the Materials Project"}], "energy_above_that_mixture_meV_per_atom": -3}, "structure": {"cell": {"a": 5.115, "c": 7.138}, "sites": [["Y", "1a", 0, 0, 0], ["Y", "1b", 0, 0, 0.5], ["Ni", "6i", 0.5, 0, 0.3103], ["Au", "2c", "1/3", "2/3", 0], ["B", "2d", "1/3", "2/3", 0.5]], "relaxed_in": "r²SCAN", "before_relaxation": {"source": "a calculated one, made by putting other elements into a structure from the Materials Project or the Crystallography Open Database and relaxing it with the learned potential PET-OMat", "space_group": "P6/mmm", "cell": {"a": 5.142, "c": 7.172}, "sites": [["Y", "1a", 0, 0, 0], ["Y", "1b", 0, 0, 0.5], ["Ni", "6i", 0.5, 0, 0.3096], ["Au", "2c", "1/3", "2/3", 0], ["B", "2d", "1/3", "2/3", 0.5]]}}, "notes_on_the_results": {"notes": ["The formation energy is relative to hcp Y (ferromagnetic in r²SCAN, unlike the real metal; the moments lower that metal by about 40 meV per Y atom), ferromagnetic fcc Ni, fcc Au and α-rhombohedral B.", "No lower state came from starting with parallel spins."]}, "run_times": {"relaxation_and_ground_state": ["The learned potential PET-OMat, first guess at the structure, which DFT may not use (12 atoms): 12 s on 4 vCPUs (AMD EPYC).", "r²SCAN single point, 5 runs (12 atoms): from 8 s (245 k-points, light settings) to 20 s (100 k-points, spin-polarised) on 4 vCPUs, summing to 75 s.", "r²SCAN relaxation (12 atoms, 384 k-points, 4 steps): 10 s on 16 vCPUs (AMD EPYC).", "r²SCAN single point with band energies (12 atoms, 384 k-points, bands at 129 k-points): 9 s on 16 vCPUs (AMD EPYC).", "r²SCAN single point with density of states (12 atoms, 144 k-points, 1,152-point k-mesh for the density of states): 20 s on 4 vCPUs (AMD EPYC).", "r²SCAN+SOC single point with density of states (12 atoms, 144 k-points, 1,152-point k-mesh for the density of states): 20 s on 16 vCPUs (AMD EPYC).", "Together these used 18 vCPU-minutes."]}}